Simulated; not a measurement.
{"formula": "C14H6Br2O2", "space_group": "P-1", "property": "band gap", "method": {"name": "HSE06, without phonons or spin–orbit coupling, but for the values that name the coupling", "program": "dft", "known_error": ""}, "notes": ["Coordinates of k are in the reciprocal axes of the conventional cell."], "values": {"band_gap_eV": 2.13, "gap_type": "direct", "valence_top_at": "zone-boundary point k = (0, 0.5, 0)", "conduction_bottom_at": "zone-boundary point k = (0, 0.5, 0)", "least_direct_gap_eV": 2.13, "band_gap_with_spin_orbit_eV": 2.13}, "structure": {"cell": {"a": 7.148, "b": 7.908, "c": 11.224, "alpha": 73.75, "beta": 76.39, "gamma": 64.57}, "sites": [["C", "2i", 0.1835, 0.2668, 0.2911], ["C", "2i", 0.1967, 0.3755, 0.3646], ["C", "2i", 0.2048, 0.0795, 0.339], ["C", "2i", 0.2261, 0.296, 0.489], ["C", "2i", 0.235, 0.9999, 0.4645], ["C", "2i", 0.2408, 0.1087, 0.5427], ["C", "2i", 0.2511, 0.1393, 0.7563], ["C", "2i", 0.2594, 0.7992, 0.5117], ["C", "2i", 0.2677, 0.0638, 0.8824], ["C", "2i", 0.2591, 0.0284, 0.6762], ["C", "2i", 0.2843, 0.8365, 0.7279], ["C", "2i", 0.2942, 0.8741, 0.9307], ["C", "2i", 0.2946, 0.7104, 0.6498], ["C", "2i", 0.3024, 0.7595, 0.855], ["H", "2i", 0.1852, 0.521, 0.3263], ["H", "2i", 0.1999, -0.0078, 0.2818], ["H", "2i", 0.2375, 0.3852, 0.5425], ["H", "2i", 0.2342, 0.2866, 0.7218], ["H", "2i", 0.2618, 0.1521, 0.9426], ["H", "2i", 0.3257, 0.6108, 0.8908], ["O", "2i", 0.2535, 0.7013, 0.4474], ["O", "2i", 0.3269, 0.5418, 0.6888], ["Br", "2i", 0.1364, 0.3773, 0.1224], ["Br", "2i", 0.3301, 0.7711, 0.1019]], "relaxed_in": "r²SCAN+rVV10", "starting_structure": "a measured one from the Crystallography Open Database"}, "ground_state": {"method": "r²SCAN+rVV10", "program": "dft", "energy_above_hull_meV_per_atom": 282, "band_gap_eV": 1.43, "magnetic_order": "none"}, "notes_on_the_results": {"notes": ["The conduction bands are as low at the zone-boundary point k = (0, 0.5, 0.5), to within 0.01 eV.", "Spin–orbit coupling doesn't change the gap in r²SCAN on this structure, and so is taken not to change HSE06's."]}, "run_times": {"this_property": ["HSE06 single point with band energies (48 atoms, 24 k-points, bands at 4 k-points): 45 s on 32 vCPUs (Intel Xeon).", "r²SCAN single point, 2 runs (48 atoms): 15 s (18 k-points) and 28 s (90 k-points) on 16 vCPUs (Intel Xeon).", "r²SCAN single point with band energies, 2 runs (48 atoms, 18 k-points): 17 s (bands at 53 k-points) and 23 s (bands at 90 k-points) on 16 vCPUs.", "r²SCAN+SOC single point with band energies (48 atoms, 18 k-points, with a search for the band edges over many further k-points): 32 s on 16 vCPUs (Intel Xeon).", "Together these used 55 vCPU-minutes.", "Of these, the runs added for a study of the band edges with spin–orbit coupling (methods run: r²SCAN, r²SCAN+SOC) used 31 vCPU-minutes.", "A calculation may also rest on runs that weren't added for it."]}}